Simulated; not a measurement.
{"series": "Loss of Me from AlMeₙH₃₋ₙ as a radical, in the gas", "what_changes": "the number of Me ligands, n", "about": "These values are gathered from the members' own records, and the series may have further members that aren't given here. A pair of members is compared in the methods that have both. The methods disagree on it if two put it in opposite orders, each by more than any stated margin, and it's otherwise too close to tell if one is within that margin. Signs are counted likewise. A percentage is null where the mean size is within the margin. Agreement between methods doesn't show that they're right.", "quantities": [{"quantity": "the reaction's enthalpy at 298 K, in kJ/mol", "methods_and_checks": ["Single points, in Gaussian bases, on PBE0-D3(BJ) structures, with shared vibrational and spin–orbit terms. CCSD(T) is in a triple-zeta basis, with MP2's correction to quadruple zeta. A member may never have been made. The check that follows covers only the members that are marked as within it. On 36 measured main-group bond enthalpies (nearly all to H, halogens or alkyls, and none of them to Ga or In), ωB97M-V is off by a mean of 10 kJ/mol (3.1%), and passes the marks that were set beforehand."], "members": [{"member": "AlH2Me", "ωB97M-V": 354.3, "PBE0-D3(BJ)": 331.4, "r²SCAN-D4": 318.8, "ωB97M(2)": 350.1, "CCSD(T)": 341.9}, {"member": "AlHMe2", "ωB97M-V": 355.6, "PBE0-D3(BJ)": 331.8, "r²SCAN-D4": 319.4, "ωB97M(2)": 351.2, "CCSD(T)": 343.5}, {"member": "AlMe3", "ωB97M-V": 356.5, "PBE0-D3(BJ)": 332.0, "r²SCAN-D4": 319.8, "ωB97M(2)": 351.7, "CCSD(T)": 344.5}], "agreement": {"margin": 4.0, "all methods": {"on_each_member's_sign": {"agree": 3, "disagree": 0}, "on_each_pair's_order": {"agree": 0, "disagree": 0, "too_close_to_tell": 3}}, "PBE0-D3(BJ) against ωB97M-V": {"on_each_member's_sign": {"agree": 3, "disagree": 0}, "on_each_pair's_order": {"agree": 0, "disagree": 0, "too_close_to_tell": 3}, "mean_difference": -23.7, "mean_absolute_difference_as_percent_of_the_mean_size": 6.7, "mean_absolute_difference_in_changes_between_members_as_percent_of_their_mean_size": null}, "r²SCAN-D4 against ωB97M-V": {"on_each_member's_sign": {"agree": 3, "disagree": 0}, "on_each_pair's_order": {"agree": 0, "disagree": 0, "too_close_to_tell": 3}, "mean_difference": -36.1, "mean_absolute_difference_as_percent_of_the_mean_size": 10.2, "mean_absolute_difference_in_changes_between_members_as_percent_of_their_mean_size": null}, "ωB97M(2) against ωB97M-V": {"on_each_member's_sign": {"agree": 3, "disagree": 0}, "on_each_pair's_order": {"agree": 0, "disagree": 0, "too_close_to_tell": 3}, "mean_difference": -4.47, "mean_absolute_difference_as_percent_of_the_mean_size": 1.3, "mean_absolute_difference_in_changes_between_members_as_percent_of_their_mean_size": null}, "CCSD(T) against ωB97M-V": {"on_each_member's_sign": {"agree": 3, "disagree": 0}, "on_each_pair's_order": {"agree": 0, "disagree": 0, "too_close_to_tell": 3}, "mean_difference": -12.2, "mean_absolute_difference_as_percent_of_the_mean_size": 3.4, "mean_absolute_difference_in_changes_between_members_as_percent_of_their_mean_size": null}}}, {"quantity": "the length of the bond that breaks, in Å", "methods_and_checks": ["Relaxed in PBE0-D3(BJ), in the DFT code. On 33 measured gas-phase bond lengths, PBE0-D3(BJ) is off by a mean of 0.009 Å (0.5%), and passes the marks that were set beforehand."], "members": [{"member": "AlH2Me", "PBE0-D3(BJ)": 1.949}, {"member": "AlHMe2", "PBE0-D3(BJ)": 1.954}, {"member": "AlMe3", "PBE0-D3(BJ)": 1.958}]}]}